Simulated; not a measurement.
{"formula": "Li4TaNb3O12", "space_group": "R3", "property": "electric field gradients and quadrupole couplings", "method": {"name": "r²SCAN", "program": "dft", "known_error": "In our tests on 74 crystals, 83 quadrupole couplings of various elements lay typically 10% from the measured ones, and within 25% four times in five, though small ones can be far off."}, "notes": ["The gradients are for atoms at rest. Vzz is the tensor's principal value of largest size. A coupling is the size of eQVzz/h, for the isotope's tabulated quadrupole moment Q (Stone, IAEA, INDC(NDS)-0833, 2021). A site's number counts its element's sites in the structure's order.", "Spin–orbit coupling is left out, which can move the gradients at and beside Ta. In our tests it moved some heavy elements' by next to nothing, and Bi's in Bi₂Se₃ by over half.", "The remaining notes are on the crystal's structure and ground state.", "In a wide-gap oxide of Ti, V, Nb, Ta, Mo or W, the gap in r²SCAN is typically 0 to 15% below the measured edge of absorption, by our tests."], "caution": "Some of these results are doubtful; see the notes after them.", "structure": {"cell": {"a": 5.137, "c": 27.725}, "sites": [["Li", "3a", 0, 0, 0], ["Li", "3a", 0, 0, 0.248], ["Li", "3a", 0, 0, 0.4984], ["Li", "3a", 0, 0, 0.7486], ["Ta", "3a", 0, 0, 0.3573], ["Nb", "3a", 0, 0, 0.1076], ["Nb", "3a", 0, 0, 0.6077], ["Nb", "3a", 0, 0, 0.8577], ["O", "9b", 0.0099, 0.3783, 0.4732], ["O", "9b", 0.0105, 0.6318, 0.723], ["O", "9b", 0.0101, 0.6316, 0.2232], ["O", "9b", 0.0108, 0.3799, 0.9732]], "relaxed_in": "r²SCAN", "starting_structure": "an ordered model of a disordered alloy, made by putting other elements into a structure from the Materials Project or the Crystallography Open Database and relaxing it with the learned potential PET-OMat"}, "values": {"sites": {"Li1": {"Vzz_1e21_V_per_m2": 0.046, "asymmetry": 0.0, "isotope": "7Li", "quadrupole_coupling_size_MHz": 0.045, "highest_NQR_line_MHz": 0.022}, "Li2": {"Vzz_1e21_V_per_m2": 0.073, "asymmetry": 0.0, "isotope": "7Li", "quadrupole_coupling_size_MHz": 0.07, "highest_NQR_line_MHz": 0.035}, "Li3": {"Vzz_1e21_V_per_m2": 0.067, "asymmetry": 0.0, "isotope": "7Li", "quadrupole_coupling_size_MHz": 0.065, "highest_NQR_line_MHz": 0.033}, "Li4": {"Vzz_1e21_V_per_m2": 0.069, "asymmetry": 0.0, "isotope": "7Li", "quadrupole_coupling_size_MHz": 0.066, "highest_NQR_line_MHz": 0.033}, "Ta": {"Vzz_1e21_V_per_m2": 8.5, "asymmetry": 0.0, "isotope": "181Ta", "quadrupole_coupling_size_MHz": 652, "highest_NQR_line_MHz": 140}, "Nb1": {"Vzz_1e21_V_per_m2": 2.64, "asymmetry": 0.0, "Vzz_axis": "along c", "isotope": "93Nb", "quadrupole_coupling_size_MHz": 20.4, "highest_NQR_line_MHz": 3.4}, "Nb2": {"Vzz_1e21_V_per_m2": 2.69, "asymmetry": 0.0, "Vzz_axis": "along c", "isotope": "93Nb", "quadrupole_coupling_size_MHz": 20.8, "highest_NQR_line_MHz": 3.47}, "Nb3": {"Vzz_1e21_V_per_m2": 2.73, "asymmetry": 0.0, "Vzz_axis": "along c", "isotope": "93Nb", "quadrupole_coupling_size_MHz": 21.1, "highest_NQR_line_MHz": 3.52}, "O1": {"Vzz_1e21_V_per_m2": 1.99, "asymmetry": 0.92, "isotope": "17O", "quadrupole_coupling_size_MHz": 1.23, "highest_NQR_line_MHz": 0.329}, "O2": {"Vzz_1e21_V_per_m2": 2.05, "asymmetry": 0.78, "isotope": "17O", "quadrupole_coupling_size_MHz": 1.27, "highest_NQR_line_MHz": 0.349}, "O3": {"Vzz_1e21_V_per_m2": 1.99, "asymmetry": 0.9, "isotope": "17O", "quadrupole_coupling_size_MHz": 1.23, "highest_NQR_line_MHz": 0.332}, "O4": {"Vzz_1e21_V_per_m2": 2.12, "asymmetry": 0.86, "isotope": "17O", "quadrupole_coupling_size_MHz": 1.31, "highest_NQR_line_MHz": 0.356}}}, "ground_state": {"method": "r²SCAN", "program": "dft", "energy_above_hull_meV_per_atom": 1, "magnetic_order": "none"}, "notes_on_the_results": {"notes": ["By Löwdin's projections, Nb1's d orbitals hold 3.03 electrons, and dxy + dx²−y² − (dxz + dyz)/2 − dz² is +0.02, with z along the axis of Vzz; Nb2's d orbitals hold 3.03 electrons, and dxy + dx²−y² − (dxz + dyz)/2 − dz² is +0.02, with z along the axis of Vzz; Nb3's d orbitals hold 3.04 electrons, and dxy + dx²−y² − (dxz + dyz)/2 − dz² is +0.02, with z along the axis of Vzz. These counts move charge from anions to cations, so they compare only between sites with like neighbours, and to about 0.03 electron. A positive imbalance makes Vzz more positive, but uneven p orbitals, which aren't counted, often outweigh it.", "Where the asymmetry is near 1, Vzz's sign and axis say little."]}, "run_times": {"this_property": ["r²SCAN single point with electric field gradients (20 atoms, 242 k-points): 10 s on 16 vCPUs (AMD EPYC).", "r²SCAN single point (20 atoms, 242 k-points): 11 s on 16 vCPUs (AMD EPYC).", "Together these used 5.6 vCPU-minutes."]}}